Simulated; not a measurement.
{"formula": "CuAl", "space_group": "Pmmn", "property": "plasma frequency and Fermi velocity", "method": {"name": "r²SCAN", "program": "The DFT code and BoltzTraP2 26.3.1", "known_error": "In our tests on 28 metals, its plasma frequencies missed the measured ones by 13% in the median and were mostly too high, most of all in the magnets Fe and FeSn, at 1.7 and 2.6 times the measured."}, "notes": ["BoltzTraP2 interpolated the bands from 1536 irreducible k-points. The sums over the Fermi surface are at 300 K, without spin–orbit coupling. The plasma frequency is Drude's, unscreened. All electrons are taken to have one mean free path λ, which isn't calculated. Correlations that make electrons heavier are left out."], "caution": "The crystal's structure or ground state is in some doubt; see the notes after the results.", "values": {"plasma_frequency_eV": 5.54, "rms_fermi_velocity_1e5_m_per_s": 9.24, "resistivity_times_mean_free_path_1e-16_ohm_m2": 16.0, "lowest_plasma_frequency_eV": 4.98, "highest_plasma_frequency_eV": 6.02, "resistivity_times_mean_free_path_along_best_axis_1e-16_ohm_m2": 13.8, "resistivity_times_mean_free_path_along_worst_axis_1e-16_ohm_m2": 19.5}, "structure": {"origin_choice": 2, "cell": {"a": 2.719, "b": 4.412, "c": 4.395}, "sites": [["Cu", "2a", 0.25, 0.25, 0.1004], ["Al", "2b", 0.25, 0.75, 0.3962]], "relaxed_in": "r²SCAN", "starting_structure": "a calculated one from the Alexandria database"}, "ground_state": {"method": "r²SCAN", "program": "dft", "energy_above_hull_meV_per_atom": 83, "magnetic_order": "none"}, "notes_on_the_results": {"notes": ["The plasma frequency is 6.02 eV along c, 5.58 along b and 4.98 along a, with a root mean square of 5.54. On their own k-mesh, these sums have 0.18 states per eV and atom at the Fermi level.", "The resistivity times λ is 13.8 × 10⁻¹⁶ Ω m² along c, 15.6 along b and 19.5 along a, with a harmonic mean of 16.0.", "The remaining notes are on the crystal's structure and ground state.", "The crystal lies 83 meV per atom above another structure of this formula, a measured one (COD 9017528) in space group C2/m."]}, "run_times": {"this_property": ["r²SCAN single point with band energies, 4 runs (4 atoms, 882 k-points): from 9 s (bands at 246 k-points) to 14 s (bands at 320 k-points) on 4 vCPUs (AMD EPYC), summing to 49 s.", "r²SCAN single point with band energies (4 atoms, 882 k-points, bands at 1,536 k-points): 8 s on 16 vCPUs (AMD EPYC).", "BoltzTraP2, band interpolation and Boltzmann transport, 3 runs (4 atoms, 4 bands): from 6 s (246 irreducible k-points) to 16 s (1,536 irreducible k-points) on 4 vCPUs (AMD EPYC), summing to 30 s.", "Together these used 7.4 vCPU-minutes."]}}